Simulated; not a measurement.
{"formula": "LuBiO3", "space_group": "R3c", "property": "piezoelectric response", "method": {"name": "r²SCAN, from the Berry phases and stresses of strained cells, the Born charges and the vibrations at Γ, at 0 K", "program": "dft", "known_error": "In our tests of r²SCAN on three crystals like wurtzite, d₃₃ was 2 to 20% from the measured one, and a soft crystal's coefficients, or those whose electrons' and atoms' parts largely cancel, can be much further off."}, "notes": ["The coefficients are the independent ones of one domain, in Voigt's notation, with x along a and y in the plane of a and b. e is for a held strain, and d for a free crystal. Both change sign in the inverted crystal.", "The values leave out spin–orbit coupling.", "The remaining notes are on the crystal's structure and ground state.", "With spin–orbit coupling a gap in r²SCAN is usually too narrow, so it needn't be nearer the real one than the gap without."], "caution": "The crystal's structure or ground state is in some doubt; see the notes after the results.", "structure": {"cell": {"a": 5.955, "c": 14.895}, "sites": [["Lu", "6a", 0, 0, 0], ["Bi", "6a", 0, 0, 0.2121], ["O", "18b", 0.0369, 0.4258, 0.2755]], "relaxed_in": "r²SCAN", "starting_structure": "a calculated one from the Materials Project"}, "values": {"largest_longitudinal_e_C_per_m2": 4.44, "largest_longitudinal_d_pC_per_N": 97.2, "largest_shear_d_pC_per_N": 179, "size_of_hydrostatic_d_pC_per_N": 50.1, "largest_longitudinal_g_mV_m_per_N": 149, "largest_thickness_coupling_k2_percent": 51.2, "largest_shear_thickness_coupling_k2_percent": 45.7, "largest_clamped_film_e31f_C_per_m2": 4.72, "largest_harvesting_figure_GPa": 45.3, "e_C_per_m2": {"e15": -2.28, "e22": -1.77, "e31": -3.33, "e33": -2.3}, "d_pC_per_N": {"d15": -137, "d22": -57.1, "d31": -15.1, "d33": -19.9}, "elastic_constants_GPa": {"C11": 132, "C12": 63.1, "C13": 19.3, "C33": 86.2, "C44": 29.6, "C14": 15.6}}, "ground_state": {"method": "r²SCAN", "program": "dft", "energy_above_hull_meV_per_atom": 42, "magnetic_order": "none"}, "notes_on_the_results": {"notes": ["The longitudinal e is largest in size along (x, y, z) = (0.00, 0.82, 0.57), at −4.44 C/m². Of that, +0.10 comes from the electrons with the atoms held, and −4.54 from the atoms' shifts.", "A plate's most nearly longitudinal thickness vibration has a coupling k² of up to 51.2%, with the plate's normal along (x, y, z) = (0.00, 0.71, 0.70). Along it, the static permittivity with the cell held is 25.9, and the stiffness against stretching is 78 GPa. A shear thickness vibration's k² is up to 45.7%, with the normal along (x, y, z) = (0.00, −0.99, 0.15). Its motion is along (x, y, z) = (0.00, 0.17, 0.99), with an e of 2.39 C/m² in size and a stiffness at zero field of 26.3 GPa. The static permittivity along that normal is 29.2.", "In a film that its substrate holds in the plane, the transverse coefficient e₃₁,f, which is the charge on its faces for a stretch in the plane, is up to 4.72 C/m² in size, with the film's normal along (x, y, z) = (0.00, −1.00, 0.07). With that normal, e₃₁,f is −4.72 C/m² for a stretch along (x, y, z) = (1.00, 0.00, 0.00), against −0.06 for one across that. Of the −4.72, −0.07 comes from the electrons with the atoms held, and −4.65 from the atoms' shifts, to which the vibration at 238 cm⁻¹ (83% O and 17% Lu, by kinetic energy) gives −3.29. The harvesting figure e₃₁,f²/ε is up to 45.3 GPa, with the normal along (x, y, z) = (0.00, −0.99, 0.15), where e₃₁,f is 4.68 C/m² in size and the film's relative permittivity is 54.5.", "In size, the largest longitudinal d is 97.2 pC/N, along (x, y, z) = (0.00, 0.89, 0.46). The largest voltage coefficient g of a plate with electrodes on its faces, which is d over the free crystal's permittivity, both along its normal, is 149 mV m/N, along (x, y, z) = (0.00, 0.79, 0.61). The largest shear coefficient of any cut is 179 pC/N in size, with the field along a, and the shear in a plane that contains the field. The hydrostatic coefficient, which is the polarisation that an equal pressure on all sides gives, is 50.1 pC/N in size. For a field along the polar axis, in whichever sense gives the larger result, the least of the three principal strain coefficients is 15.1 pC/N, so the crystal swells in every direction.", "The remaining notes are on the crystal's structure and ground state.", "Another structure of this formula, one built by analogy in space group C2/c, lies 11 meV per atom below the crystal.", "Without spin–orbit coupling, a wide gap in r²SCAN of an oxide of Bi is typically within about 10% of the measured edge of absorption."]}, "run_times": {"this_property": ["r²SCAN DFPT Γ-point phonons, permittivity and Born charges with their ground state (10 atoms, 4×4×4 k-mesh, further k-points of its own for the field's response): 98 s on 4 vCPUs (Intel Xeon 6975P-C).", "r²SCAN single point with Berry-phase polarisation, 5 runs (10 atoms, 5×5×5 k-mesh): 9 to 14 s each on 4 vCPUs (AMD EPYC), summing to 64 s.", "Together these used 11 vCPU-minutes."]}}